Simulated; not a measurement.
{"formula": "C4H12CoO9", "space_group": "Cc", "property": "band gap", "method": {"name": "HSE06, without phonons or spin–orbit coupling", "program": "dft", "known_error": "In our tests on 44 magnetic insulators of 3d metals, HSE06 missed the measured gap, mostly an edge of absorption, by 0.7 eV on average, and was usually too wide."}, "notes": ["Excitations within a partly filled d shell can absorb light far below this gap.", "Coordinates of k are in the reciprocal axes of the conventional cell.", "The remaining notes are on the crystal's structure and ground state.", "r²SCAN+U+rVV10 can choose the wrong magnetic order, or give one to a crystal that really has none.", "With a U, an order of the d orbitals can distort a crystal far more than it really does."], "caution": "The crystal's structure or ground state is in some doubt; see the notes after the results.", "values": {"band_gap_eV": 4.06, "gap_type": "direct", "valence_top_at": "zone-boundary point k = (0.5, 0.5, 0)", "conduction_bottom_at": "zone-boundary point k = (0.5, 0.5, 0)", "least_direct_gap_eV": 4.06, "sizes_of_the_largest_moments_within_atomic_spheres_μB": {"Co": 2.65}}, "structure": {"cell": {"a": 5.165, "b": 12.842, "c": 13.126, "beta": 95.36}, "sites": [["Co", "4a", 0, 0.0291, 0], ["H", "4a", 0.0118, 0.3013, 0.7911], ["H", "4a", 0.0337, 0.428, 0.5919], ["H", "4a", 0.1085, 0.3526, 0.9616], ["H", "4a", 0.1641, 0.2096, 0.0667], ["H", "4a", 0.1694, 0.1365, 0.1643], ["H", "4a", 0.2238, 0.4838, 0.1469], ["H", "4a", 0.2755, 0.0187, 0.3535], ["H", "4a", 0.3295, 0.365, 0.3357], ["H", "4a", 0.3343, 0.2915, 0.4332], ["H", "4a", 0.3878, 0.1478, 0.5373], ["H", "4a", 0.4687, 0.0683, 0.9091], ["H", "4a", 0.4871, 0.1975, 0.7092], ["C", "4a", 0.0971, 0.1308, 0.6773], ["C", "4a", 0.2135, 0.2902, 0.7768], ["C", "4a", 0.2855, 0.2086, 0.7237], ["C", "4a", 0.4012, 0.3686, 0.8226], ["O", "4a", 0.1174, 0.1184, 0.2877], ["O", "4a", 0.1708, 0.0823, 0.6002], ["O", "4a", 0.2069, 0.459, 0.5967], ["O", "4a", 0.2195, 0.1402, 0.0932], ["O", "4a", 0.281, 0.3613, 0.407], ["O", "4a", 0.2954, 0.0375, 0.9047], ["O", "4a", 0.3257, 0.4187, 0.8984], ["O", "4a", 0.3819, 0.3832, 0.2126], ["O", "4a", 0.499, 0.1936, 0.4996]], "relaxed_in": "r²SCAN+U+rVV10 (U = 2.3 eV on Co)", "starting_structure": "a measured one from the Crystallography Open Database"}, "ground_state": {"method": "r²SCAN+U+rVV10", "program": "dft", "energy_above_hull_meV_per_atom": 81, "band_gap_eV": 3.1, "magnetic_order": "ferromagnetic", "kind_of_order_is_decided_in_this_method": false}, "notes_on_the_results": {"notes": ["Both edges belong to the minority spin.", "The conduction bands are as low at the zone-boundary point k = (0.5, 0.5, −0.5), to within 0.01 eV.", "The remaining notes are on the crystal's structure and ground state.", "Its volume ends 7% smaller than in the measured structure from which it began. The calculation leaves out thermal and zero-point expansion.", "The crystal's structure is within 0.1 Å of space group C2/c.", "The crystal's relaxation began in space group C2/c with 52 atoms in the primitive cell, and didn't keep that symmetry.", "The magnetic order is undecided, since the lowest states are too close to rank with confidence."]}, "run_times": {"this_property": ["HSE06 single point with band energies (52 atoms, 12 k-points, bands at 5 k-points, spin-polarised): 1.8 min on 16 vCPUs (AMD EPYC)."]}}